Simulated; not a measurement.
{"material": "PtSSe (S–Pt–Se from the bottom) on HfS₂, antiparallel", "series": ["One layer on HfS₂, antiparallel, on a common lattice: the upper layer changes", "PtSSe (S–Pt–Se from the bottom) on one layer, antiparallel, on a common lattice: the lower layer changes"], "method": "Plane-wave PAW DFT in VASP, with static nuclei and a dipole correction, for a free-standing stack. It's relaxed in r²SCAN+rVV10 at 400 eV and 12×12 k-points, and again in each of rev-vdW-DF2, optB86b-vdW and LDA, on that method's own lattice. The layers are strained to one lattice, at which their tensions cancel, so there is no moiré. HSE06-D3(BJ) gives single points on the r²SCAN+rVV10 structures, at 350 eV and 9×9 k-points. Levels are generalised Kohn–Sham ones, on the mesh and the lines of symmetry, or for HSE06 on its mesh and at the main method's edges and valleys. Spin–orbit coupling is left out unless it's named, and starts with spin were tried in r²SCAN+rVV10. Each layer's type of structure is assumed, and it may never have been made in that form. The whole upper layer is shifted along the cell's long diagonal, and at each shift only its mean place in the plane is held. Each stacking keeps its symmetry, which in the hollows is threefold. Barriers and stresses are read from a Fourier series through those energies and slopes. Real bilayers switch by moving their walls, so the barrier gives no coercive field. The FFT grids are set by hand, so that compared runs share them, and VASP warns wherever one is under its accurate size.", "definitions": "In the eclipsed stacking the facing anions lie over each other, and the hollow ones are a third and two thirds of the cell's long diagonal from it. A stacking's letters are its planes' sites from the bottom, with capitals for the anions and a space between layers. Two layers are parallel if the sites run the same way from the first plane of each to its second. The binding energy is against the layers alone on the same lattice, per area of one interface, and a spacing is between the facing planes of atoms. The potential's step is the electrostatic potential in the vacuum above less that below, and so is positive where the dipole points up. An electron's vacuum level is that much higher below than above. The polarisation is the dipole per area, which is ε₀ times the step. The moved electrons are those that cross the middle of a gap as the layers are put together.", "known_errors": ["Against measurements, r²SCAN+rVV10's mean absolute error, as a share of their mean, is 16% for the steps of BN's and four dichalcogenides' parallel stacks of 2 to 6 layers (chiefly Wang et al., arXiv:2108.07659, and Cao et al., arXiv:2407.20303; 14 values, mostly too low; 18% in changes between like cases, with 13 of 16 the right way; mark met); 2.8% for a BN bilayer's steps up to 1.7 GPa (arXiv:2609.30491; 5 values, mostly too high; 13% in changes between like cases, with 10 of 10 the right way; mark met); 6% for the splittings at K between the layers of WSe₂ (2 values; 36% in changes between like cases, with 1 of 1 the right way; mark met); 7% for bilayers' shear modes (10 values, mostly too low; 29% in changes between like cases, with 4 of 4 the right way; mark met); 6% for their breathing modes (7 values, mostly too low; 48% in changes between like cases, with 5 of 5 the right way; mark met); 51% for a shear wall's width in WS₂ (Weston et al., arXiv:1911.12664, who don't define it; 1 value, too high; mark missed); 0.3% for hexagonal layers' lattice constants, against their bulk crystals' (11 values, mostly too high; 2.2% in changes between like cases, with 53 of 53 the right way; mark met); 1.6% for the distances between layers' middles, against their bulk crystals' (13 values, mostly too high; 3.4% in changes between like cases, with 67 of 67 the right way; mark met). The marks are our own, and were set beforehand.", "Barriers and binding energies weren't checked against measurements. In an early sample of these bilayers, the bridge's energy differs from the RPA's by 6% (40 cases, and 30% at worst) in r²SCAN+rVV10, and by 77% (40 cases, mostly above, and 124% at worst) in HSE06-D3(BJ). Neither the RPA nor HSE06-D3(BJ) has its own spacings, on which that energy depends steeply.", "The LDA has no long-range dispersion. Its binding energies in an early sample of bilayers differ from r²SCAN+rVV10's by 34% (144 cases, mostly below, and 50% at worst).", "In an early sample, Quantum ESPRESSO differs from VASP by 7% (47 cases, mostly below, and at worst −9.9 against +1.9 mV) in the step, and 11% (56 cases, mostly below, and 18% at worst) in the bridge's energy. Each such percentage is the sum of the differences' sizes over the sum of the values'. A later case can differ by more than the sample's worst.", "A Janus layer's own step differs between the codes through Quantum ESPRESSO's potentials, which were made for PBE. In one MoSSe layer its step is 11% under VASP's with PseudoDojo's and 5% over with SG15's, while harder potentials move VASP's by under 2%.", "Band edges and gaps weren't checked against measurements. These methods' gaps, HSE06's included, are usually under a free layer's quasiparticle gap."], "layers_from_the_bottom": [{"layer": "HfS₂", "structure": "octahedral (T)", "r²SCAN+rVV10": {"own_lattice_constant_A": 3.627, "strain_percent": -0.29, "size_of_its_own_step_V": 0.0}}, {"layer": "PtSSe (S–Pt–Se from the bottom)", "structure": "octahedral (T)", "r²SCAN+rVV10": {"own_lattice_constant_A": 3.607, "strain_percent": 0.28, "size_of_its_own_step_V": 0.737}}], "symmetry": "The two hollow stackings aren't related by symmetry, so they can differ in energy, and their dipoles needn't be opposite.", "lattice_constant_A": {"r²SCAN+rVV10": 3.617, "rev-vdW-DF2": 3.622, "optB86b-vdW": 3.619, "LDA": 3.58}, "binding_energy_in_the_lower_hollow_meV_per_A2": {"r²SCAN+rVV10": 17.93, "LDA": 12.09}, "stackings": {"first hollow": {"sites": "AbC AcB", "spacing_A": {"r²SCAN+rVV10": 3.008, "rev-vdW-DF2": 2.934, "optB86b-vdW": 2.942, "LDA": 2.806}, "potential's_step_mV": {"r²SCAN+rVV10": 662.7, "rev-vdW-DF2": 628.0, "optB86b-vdW": 640.4, "LDA": 600.3, "HSE06-D3(BJ)": 706.6}, "upward_force_left_on_the_upper_layer_eV_per_A_per_cell": {"HSE06-D3(BJ)": -0.112}, "electrons_moved_up_1e12_per_cm2": {"r²SCAN+rVV10": [1.98]}, "shear_mode_of_rigid_layers_per_cm": {"r²SCAN+rVV10": 15.5, "rev-vdW-DF2": 15.3, "optB86b-vdW": 15.2, "LDA": 16.0}, "breathing_mode_of_rigid_layers_per_cm": {"r²SCAN+rVV10": 30.1, "rev-vdW-DF2": 30.8, "optB86b-vdW": 30.5, "LDA": 32.8}, "gap_eV": {"r²SCAN+rVV10": 1.223, "rev-vdW-DF2": 0.868, "rev-vdW-DF2 with spin–orbit coupling": 0.791, "optB86b-vdW": 0.876, "LDA": 0.684, "HSE06": 1.726}, "valence_and_conduction_edges_against_the_vacuum_above_eV": {"r²SCAN+rVV10": [-5.697, -4.474], "rev-vdW-DF2": [-5.583, -4.715], "rev-vdW-DF2 with spin–orbit coupling": [-5.504, -4.713], "optB86b-vdW": [-5.54, -4.664], "LDA": [-5.514, -4.83], "HSE06": [-5.972, -4.246]}, "their_places": {"r²SCAN+rVV10": ["0.25 of the way from Γ to K, with 18% and 82% on the layers from the bottom", "M, with 99% and 1% on the layers from the bottom"], "rev-vdW-DF2 with spin–orbit coupling": ["0.28 of the way from Γ to K, with 16% and 84% on the layers from the bottom", "M, with 99% and 1% on the layers from the bottom"], "HSE06": ["0.24 of the way from Γ to K, with 20% and 80% on the layers from the bottom", "M, with 99% and 1% on the layers from the bottom"]}}, "second hollow": {"sites": "AbC BaC", "energy_over_the_first_hollow_meV_per_cell": {"r²SCAN+rVV10": 9.1, "optB86b-vdW": 7.54, "LDA": 12.04, "HSE06-D3(BJ)": 6.65}, "spacing_A": {"r²SCAN+rVV10": 3.027, "rev-vdW-DF2": 2.936, "optB86b-vdW": 2.946, "LDA": 2.801}, "potential's_step_mV": {"r²SCAN+rVV10": 552.8, "rev-vdW-DF2": 493.6, "optB86b-vdW": 510.4, "LDA": 419.7, "HSE06-D3(BJ)": 613.1}, "upward_force_left_on_the_upper_layer_eV_per_A_per_cell": {"HSE06-D3(BJ)": -0.115}, "electrons_moved_up_1e12_per_cm2": {"r²SCAN+rVV10": [5.15]}, "shear_mode_of_rigid_layers_per_cm": {"r²SCAN+rVV10": 14.0, "rev-vdW-DF2": 14.4, "optB86b-vdW": 14.3, "LDA": 14.7}, "breathing_mode_of_rigid_layers_per_cm": {"r²SCAN+rVV10": 27.7, "rev-vdW-DF2": 28.2, "optB86b-vdW": 28.1, "LDA": 28.7}, "gap_eV": {"r²SCAN+rVV10": 1.128, "rev-vdW-DF2": 0.745, "rev-vdW-DF2 with spin–orbit coupling": 0.661, "optB86b-vdW": 0.759, "LDA": 0.52, "HSE06": 1.648}, "valence_and_conduction_edges_against_the_vacuum_above_eV": {"r²SCAN+rVV10": [-5.713, -4.584], "rev-vdW-DF2": [-5.595, -4.849], "rev-vdW-DF2 with spin–orbit coupling": [-5.508, -4.847], "optB86b-vdW": [-5.552, -4.793], "LDA": [-5.528, -5.009], "HSE06": [-5.989, -4.341]}, "their_places": {"r²SCAN+rVV10": ["0.25 of the way from Γ to K, with 16% and 84% on the layers from the bottom", "M, with 99% and 1% on the layers from the bottom"], "rev-vdW-DF2 with spin–orbit coupling": ["0.28 of the way from Γ to K, with 15% and 85% on the layers from the bottom", "M, with 99% and 1% on the layers from the bottom"], "HSE06": ["0.24 of the way from Γ to K, with 18% and 82% on the layers from the bottom", "M, with 99% and 1% on the layers from the bottom"]}}, "bridge": {"sites": "midway between the hollows", "energy_over_the_first_hollow_meV_per_cell": {"r²SCAN+rVV10": 19.85, "LDA": 21.48, "HSE06-D3(BJ)": 28.2}, "spacing_A": {"r²SCAN+rVV10": 3.122, "LDA": 2.918}, "potential's_step_mV": {"r²SCAN+rVV10": 651.6, "LDA": 582.0, "HSE06-D3(BJ)": 696.9}, "upward_force_left_on_the_upper_layer_eV_per_A_per_cell": {"HSE06-D3(BJ)": -0.109}}, "eclipsed": {"sites": "AbC CbA", "energy_over_the_first_hollow_meV_per_cell": {"r²SCAN+rVV10": 79.5, "optB86b-vdW": 79.26, "LDA": 71.62, "HSE06-D3(BJ)": 126.23}, "spacing_A": {"r²SCAN+rVV10": 3.622, "rev-vdW-DF2": 3.526, "optB86b-vdW": 3.527, "LDA": 3.442}, "potential's_step_mV": {"r²SCAN+rVV10": 812.9, "rev-vdW-DF2": 816.8, "optB86b-vdW": 823.3, "LDA": 851.2, "HSE06-D3(BJ)": 834.1}, "upward_force_left_on_the_upper_layer_eV_per_A_per_cell": {"HSE06-D3(BJ)": -0.094}}}, "sliding_between_the_hollows": {"change_in_the_step_from_the_first_to_the_second_mV": {"r²SCAN+rVV10": -109.8, "rev-vdW-DF2": -134.3, "optB86b-vdW": -130.0, "LDA": -180.6, "HSE06-D3(BJ)": -93.5}, "half_the_change_in_polarisation_pC_per_m": {"r²SCAN+rVV10": 0.486, "rev-vdW-DF2": 0.595, "optB86b-vdW": 0.576, "LDA": 0.8, "HSE06-D3(BJ)": 0.414}, "methods_agree_on_that_change's_sign": "yes", "methods_agree_on_the_lower_hollow": "yes", "barrier_from_the_lower_hollow_meV_per_cell": {"r²SCAN+rVV10": 20.24, "LDA": 22.33}, "barrier_from_the_lower_hollow_meV_per_A2": {"r²SCAN+rVV10": 1.787, "LDA": 2.012}, "barrier_from_the_higher_hollow_meV_per_cell": {"r²SCAN+rVV10": 11.14, "LDA": 10.29}, "largest_shear_stress_out_of_the_lower_hollow_MPa": {"r²SCAN+rVV10": 389.0, "optB86b-vdW": 378.0, "LDA": 422.0}}, "r²SCAN+rVV10_along_the_long_diagonal": {"shift_from_the_eclipsed_stacking_A": [0.0, 1.044, 2.088, 2.61, 3.132, 3.654, 4.176, 5.22], "energy_meV_per_cell": [79.5, 50.49, 0.0, 10.13, 19.85, 16.42, 9.1, 52.51], "spacing_A": [3.622, 3.358, 3.008, 3.069, 3.122, 3.088, 3.027, 3.372], "potential's_step_mV": [812.9, 759.3, 662.7, 669.6, 651.6, 598.1, 552.8, 737.5]}, "r²SCAN+rVV10_structure_in_the_first_hollow": {"cell_A": [[3.1321, -1.8083, 0.0], [3.1321, 1.8083, 0.0], [0.0, 0.0, 23.0]], "fractional_positions": {"S": "0.0000 0.0000 0.3161; 0.6667 0.6667 0.4416; 0.0000 0.0000 0.5724", "Hf": "0.3333 0.3333 0.3788", "Pt": "0.6667 0.6667 0.6254", "Se": "0.3333 0.3333 0.6839"}}, "run_times": ["r²SCAN+rVV10 relaxation in VASP, 13 runs (3 to 6 atoms): 53 to 364 s each on 8 vCPUs (AMD EPYC, Intel Xeon).", "r²SCAN+rVV10 relaxation in VASP, 8 runs (3 to 6 atoms): 103 to 1,483 s each on 16 vCPUs (AMD EPYC, Intel Xeon).", "r²SCAN+rVV10 single point and bands in VASP, 2 runs (6 atoms): 92 to 226 s each on 16 vCPUs (AMD EPYC, Intel Xeon).", "r²SCAN+rVV10 single points in VASP, 2 runs (6 atoms): 544 to 664 s each on 8 vCPUs (AMD EPYC, Intel Xeon).", "rev-vdW-DF2 relaxation in VASP, 18 runs (3 to 6 atoms): 31 to 1,515 s each on 8 vCPUs (AMD EPYC, Intel Xeon).", "rev-vdW-DF2 single point and bands in VASP, 2 runs (6 atoms): 169 to 191 s each on 8 vCPUs (AMD EPYC).", "rev-vdW-DF2 single point and bands with spin–orbit coupling in VASP, 2 runs (6 atoms): 413 to 590 s each on 16 vCPUs (AMD EPYC).", "rev-vdW-DF2 single points in VASP, 2 runs (6 atoms): 764 to 2,059 s each on 8 vCPUs (AMD EPYC).", "optB86b-vdW relaxation in VASP, 18 runs (3 to 6 atoms): 41 to 1,133 s each on 8 vCPUs (AMD EPYC).", "optB86b-vdW single point and bands in VASP, 2 runs (6 atoms): 128 to 134 s each on 8 vCPUs (AMD EPYC).", "optB86b-vdW single points in VASP, 2 runs (6 atoms): 905 to 1,419 s each on 8 vCPUs (AMD EPYC).", "LDA relaxation in VASP, 18 runs (3 to 6 atoms): 16 to 944 s each on 8 vCPUs (AMD EPYC, Intel Xeon).", "LDA single point and bands in VASP, 2 runs (6 atoms): 141 to 277 s each on 8 vCPUs (AMD EPYC).", "LDA single points in VASP, 2 runs (6 atoms): 417 to 672 s each on 8 vCPUs (AMD EPYC).", "HSE06-D3(BJ) single point in VASP, 4 runs (6 atoms): 2,631 to 6,492 s each on 32 vCPUs (AMD EPYC, Intel Xeon).", "r²SCAN+rVV10 single points with spin in VASP, 2 runs (6 atoms): 449 to 706 s each on 8 vCPUs (AMD EPYC, Intel Xeon).", "r²SCAN+rVV10 single points of the layers, together and alone, in VASP, 2 runs (6 atoms): 204 to 345 s each on 8 vCPUs (AMD EPYC, Intel Xeon)."]}